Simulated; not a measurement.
{"material": "amorphous Si₅₈La₂₅Al₁₇ oxynitride with 45% N", "nominal_atomic_percent": {"Al": 6.91, "La": 10.16, "N": 26.72, "O": 32.65, "Si": 23.57}, "how_its_cells_were_made": "The learned potential PET-MAD-S 1.6 cooled 6 melts of about 100 atoms (starting temperature 3800 to 4200 K) at 84 to 93 K/ps, with its pressure corrected to DFT's, to 45% of their starting temperature, and then to 300 K in a few ps. VASP, in r²SCAN+rVV10 without spin, then relaxed each glass's atoms and volume at 0 K. Springs kept the hot anions from pairing. So fast a quench leaves more disorder than a real glass has, and the composition may really crystallise or unmix.", "cell": "Number 6 of 6. One cell's values scatter about the glass's.", "atoms_in_the_cell": {"Al": 7, "La": 10, "N": 25, "O": 32, "Si": 22}, "structure": {"method": "A learned potential's quench, last relaxed in r²SCAN+rVV10 by our DFT code.", "cubic_cell_side_angstrom": 10.969, "positions_angstrom": {"Al": [[7.92, 4.51, 10.41], [9.48, 10.3, 9.6], [2.97, 8.14, 6.71], [10.45, 3.68, 0.9], [4.3, 5.94, 7.01], [4.83, 3.61, 2.82], [8.19, 3.21, 3.36]], "La": [[1.32, 6.43, 9.67], [8.65, 0.28, 6.83], [1.99, 8.98, 3.42], [6.08, 6.58, 4.24], [6.11, 1.13, 1.3], [4.26, 0.69, 8.31], [10.29, 0.54, 2.0], [10.9, 2.5, 8.72], [6.28, 3.2, 5.91], [2.65, 2.58, 0.6]], "N": [[10.52, 10.29, 8.13], [4.74, 9.31, 9.73], [8.85, 1.08, 9.2], [10.26, 6.26, 2.73], [6.15, 0.63, 10.04], [3.56, 6.83, 5.49], [0.02, 7.43, 8.0], [4.06, 2.04, 5.54], [7.87, 9.33, 10.11], [10.88, 4.65, 7.48], [4.87, 6.86, 10.72], [3.94, 1.99, 2.65], [2.31, 2.36, 7.7], [8.53, 6.73, 6.93], [6.01, 7.54, 8.08], [2.08, 4.3, 5.39], [3.69, 9.05, 1.41], [6.53, 10.27, 7.8], [8.57, 7.4, 4.17], [1.0, 7.49, 1.04], [3.37, 7.08, 8.26], [8.39, 2.01, 4.76], [10.65, 6.08, 5.43], [4.53, 4.78, 4.13], [4.04, 4.19, 7.36]], "O": [[1.34, 10.26, 1.59], [4.15, 2.68, 9.68], [2.01, 9.14, 10.24], [2.16, 4.26, 9.69], [6.5, 3.03, 2.89], [9.69, 9.03, 6.06], [8.68, 8.09, 1.5], [6.75, 2.15, 7.86], [8.06, 10.74, 1.54], [10.52, 9.11, 3.16], [0.36, 2.21, 0.36], [7.39, 5.21, 8.88], [10.43, 9.75, 0.03], [9.67, 4.39, 10.48], [1.47, 9.0, 6.38], [7.01, 5.34, 0.7], [4.56, 4.33, 1.19], [6.13, 5.59, 6.53], [0.93, 4.69, 1.31], [3.36, 0.42, 10.72], [0.03, 1.12, 4.05], [9.34, 3.0, 2.07], [6.28, 8.99, 1.29], [10.59, 3.65, 4.7], [8.17, 4.84, 4.15], [4.37, 9.26, 6.64], [6.93, 8.59, 5.75], [5.24, 6.74, 2.09], [7.22, 2.89, 10.53], [3.26, 10.71, 4.18], [10.38, 1.85, 6.56], [2.07, 6.18, 3.26]], "Si": [[0.88, 9.1, 0.51], [3.01, 3.16, 6.33], [7.31, 1.73, 9.39], [4.96, 8.05, 1.08], [0.04, 8.98, 7.25], [3.42, 9.79, 10.88], [7.11, 6.26, 7.73], [0.86, 6.14, 2.07], [6.44, 10.02, 9.49], [5.46, 5.63, 0.8], [9.58, 7.87, 2.81], [0.42, 4.56, 5.81], [9.48, 5.86, 4.2], [3.66, 1.25, 4.11], [8.51, 7.98, 5.75], [10.1, 2.1, 4.98], [3.02, 5.5, 4.51], [5.91, 8.95, 7.04], [4.67, 7.63, 9.21], [10.22, 6.21, 7.13], [7.83, 9.27, 0.82], [3.19, 3.5, 8.68]]}}, "density": {"method": "The volume that VASP's r²SCAN+rVV10 gave after the learned potential's quench.", "known_error": "It was 4% from the measured density (root mean square) in 45 oxide glasses and dense films.", "g_per_cm3": 3.85}, "thermal_conductivity": {"method": "Calculated by the harmonic theory of Allen and Feldman, in r²SCAN+rVV10 without spin, by our plane-wave PAW DFT code. That relaxed the cell's atoms again at its volume, to 0.003 eV/Å, and found its force constants by perturbation theory, at 500 eV and Γ. They were interpolated to 4×4×4 wavevectors, with the long-ranged forces of the Born charges. A mode's diffusivity sums its couplings to the others by the heat flux, and we gave that sum's delta function a Gaussian's standard deviation of 1.5 meV, which is four spacings of the lower half of the modes. The modes have Bose–Einstein statistics, and the structure is frozen at every temperature. Anharmonicity, the long free paths of sound waves, any electrons' heat and a film's interfaces are left out.", "known_error": "It usually reads low, and it failed its check on films. For about 55 bulk oxide glasses at room temperature, it gave a median 0.8 of the measured value, and 0.65 to 1.1 for eight in ten. About a quarter of those were measured as diffusivities, which we multiplied by our own heat capacities. For 19 oxide and nitride films the median was 0.8 too, but that range was 0.5 to 1.6, and it predicted the changes between one laboratory's films no better than assuming none. In–Zn and In–Ga–Zn oxides read 0.45 to 0.75, and no oxide of Hf or Zr could be checked. Other temperatures are nearly unchecked, and the cold values can be much lower still, as Si₃N₄'s was at 100 K.", "at_300_k_w_per_m_k": 0.721, "along_x_y_and_z_at_300_k_w_per_m_k": [0.822, 0.649, 0.693], "by_temperature_w_per_m_k": {"100 K": 0.33, "150 K": 0.476, "200 K": 0.583, "250 K": 0.662, "300 K": 0.721, "400 K": 0.801, "500 K": 0.85, "600 K": 0.881}}, "dielectric_response": {"method": "Perturbation theory in r²SCAN+rVV10 by our DFT code, on a shifted 2×2×2 mesh, with the ions' part from the harmonic modes at Γ. One soft mode can dominate that part in a cell.", "known_error": "These weren't themselves checked against measurements. In 356 oxide cells both constants were a median 2% above those of a method in VASP, whose static constant erred by about 25% against measured oxides. That one was 1.6 to 1.8 times too high for five of nine films with much La or Zr, and only 0.4 to 0.6 of the four highest measured constants, those of Nb₂O₅, SrTa₂O₆, LaLuO₃ and a bismuth borate.", "electronic_dielectric_constant": 3.56, "static_dielectric_constant": 12.2, "mean_born_charges_e": {"Al": 2.64, "La": 3.96, "N": -2.4, "O": -2.07, "Si": 3.09}}, "run_times": ["r²SCAN+rVV10 relaxation, perturbation theory with a field and Allen–Feldman sums in our DFT code (96 atoms): 387 s on 16 vCPUs (AMD EPYC)."]}